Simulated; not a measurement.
{"material": "amorphous Zr₀.₇P₀.₃O₁.₈₄N₀.₂ on 4H-SiC", "family": "amorphous insulators on GaN and silicon carbide", "design": {"channel": "4H-SiC", "host": "Zr", "guest": "P", "share": 0.3, "nitrogen": 0.1}, "what": "one periodic stack of amorphous Zr₀.₇P₀.₃O₁.₈₄N₀.₂ and 4H-SiC(0001), with two interfaces", "formula": "Zr23C120H24N8O71P10Si120", "method": "Quenched from the melt with the learned potential PET-MAD, and partly relaxed in r²SCAN with the channel's inner planes held. The barriers use this stack's line-up, HSE06 edges for the channel, and dielectric-dependent PBE0 edges for the vibrating glass. The channel is two mirrored halves, whose backs are capped with hydrogen and face each other across a gap.", "check_against_measurements": {"summary": "Barriers for holes were compared with 18 photoemission values from three groups, mostly of simple oxides on GaN. A change of insulator within one group's values was 0.63 eV off, against 1.03 eV for predicting no change, but among the metal oxides alone it was hardly better than predicting no change. Barriers for electrons failed the same check (1.6 eV off, no better than no change), and oxynitrides, the interface's own dipole and the other properties are unchecked.", "properties": {"barrier for holes": {"bar": "missed, with an error in a change of 0.63 eV, where 0.5 was allowed and predicting no change gives 1.03", "least_change_taken_as_resolved": "0.65 eV"}}, "failed": {"barrier for electrons": "an error in a change of 1.63 eV, against a bar of 0.50 and 1.60 for predicting no change"}}, "known_limit": "Against 12 measured cases on GaN and SiC, ten of this method's conduction edges were within about 0.8 eV, as often high as low. MgO's was about 3 eV too low, and that of an oxide of Al and Ti 1.5 eV too high. So a change in the barrier for electrons between insulators was no better than predicting none.", "caveats": ["By our own rule, a cell is partly crystallised if its cations' strongest Bragg peak is over half a perfect crystal's. Glassy ones have 0.15 to 0.4 of it, and some lie between.", "The hybrid's gaps of these glasses can miss those of real films by about 2 eV either way. Silica's is 9.9 eV against a measured 8.9 (Afanas'ev and Stesmans, 2000), and MgO's barriers on GaN are 2.3 eV for holes and 0.1 for electrons, against a measured 1.2 and 2.8 (Supardan and colleagues, 2019)."], "quench_ps": 13.8, "partly_crystallised": false, "strongest_bragg_peak_of_the_cations": 0.339, "barriers_ev": {"electrons": 0.991, "holes": 1.841}, "r2scan_gap_at_one_k_point_ev": 2.838, "largest_force_left_ev_angstrom": 0.291, "structure_from_learned_potential": {"lattice_angstrom": [[9.228, 5.328, 0.0], [-9.228, 5.328, 0.0], [0.0, 0.0, 45.181]], "sites_fractional": [["Si", 0.9973, 0.5041, 0.6057], ["Si", 0.1664, 0.8373, 0.604], ["Si", 0.0018, 0.0045, 0.6057], ["Si", 0.1646, 0.342, 0.6084], ["Si", 0.3302, 0.6685, 0.6062], ["Si", 0.3334, 0.1699, 0.6081], ["Si", 0.4993, 0.5025, 0.6054], ["Si", 0.6579, 0.8331, 0.6053], ["Si", 0.4936, 0.9998, 0.6073], ["Si", 0.6605, 0.3354, 0.6055], ["Si", 0.8301, 0.679, 0.6073], ["Si", 0.8308, 0.178, 0.6093], ["C", 0.1642, 0.6686, 0.5917], ["C", 0.3323, 0.0052, 0.592], ["C", 0.1668, 0.1729, 0.5943], ["C", 0.3326, 0.5028, 0.5926], ["C", 0.4957, 0.8361, 0.5922], ["C", 0.4956, 0.3347, 0.5921], ["C", 0.6645, 0.6707, 0.5915], ["C", 0.8307, 0.0048, 0.5954], ["C", 0.6622, 0.1678, 0.5933], ["C", 0.8298, 0.5073, 0.5939], ["C", 0.9975, 0.8366, 0.5921], ["C", 0.9974, 0.337, 0.5926], ["Si", 0.1664, 0.6665, 0.5504], ["Si", 0.3338, 0.0016, 0.5507], ["Si", 0.1672, 0.1682, 0.5516], ["Si", 0.3329, 0.5002, 0.551], ["Si", 0.499, 0.8337, 0.5507], ["Si", 0.4987, 0.3329, 0.5507], ["Si", 0.6664, 0.6671, 0.5503], ["Si", 0.8329, 0.0014, 0.5517], ["Si", 0.6659, 0.1665, 0.5513], ["Si", 0.8327, 0.5017, 0.5512], ["Si", 0.999, 0.8333, 0.5504], ["Si", 0.9995, 0.3337, 0.5512], ["C", 0.1667, 0.5, 0.537], ["C", 0.3333, 0.8333, 0.537], ["C", 0.1667, 1.0, 0.537], ["C", 0.3333, 0.3333, 0.537], ["C", 0.5, 0.6667, 0.537], ["C", 0.5, 0.1667, 0.537], ["C", 0.6667, 0.5, 0.537], ["C", 0.8333, 0.8333, 0.537], ["C", 0.6667, 1.0, 0.537], ["C", 0.8333, 0.3333, 0.537], ["C", 0.0, 0.6667, 0.537], ["C", 0.0, 0.1667, 0.537], ["Si", 0.1667, 0.5, 0.4951], ["Si", 0.3333, 0.8333, 0.4951], ["Si", 0.1667, 1.0, 0.4951], ["Si", 0.3333, 0.3333, 0.4951], ["Si", 0.5, 0.6667, 0.4951], ["Si", 0.5, 0.1667, 0.4951], ["Si", 0.6667, 0.5, 0.4951], ["Si", 0.8333, 0.8333, 0.4951], ["Si", 0.6667, 1.0, 0.4951], ["Si", 0.8333, 0.3333, 0.4951], ["Si", 0.0, 0.6667, 0.4951], ["Si", 0.0, 0.1667, 0.4951], ["C", 0.1667, 0.6667, 0.4811], ["C", 0.3333, 0.0, 0.4811], ["C", 0.1667, 0.1667, 0.4811], ["C", 0.3333, 0.5, 0.4811], ["C", 0.5, 0.8333, 0.4811], ["C", 0.5, 0.3333, 0.4811], ["C", 0.6667, 0.6667, 0.4811], ["C", 0.8333, 0.0, 0.4811], ["C", 0.6667, 0.1667, 0.4811], ["C", 0.8333, 0.5, 0.4811], ["C", 0.0, 0.8333, 0.4811], ["C", 0.0, 0.3333, 0.4811], ["Si", 0.1667, 0.6667, 0.4393], ["Si", 0.3333, 0.0, 0.4393], ["Si", 0.1667, 0.1667, 0.4393], ["Si", 0.3333, 0.5, 0.4393], ["Si", 0.5, 0.8333, 0.4393], ["Si", 0.5, 0.3333, 0.4393], ["Si", 0.6667, 0.6667, 0.4393], ["Si", 0.8333, 0.0, 0.4393], ["Si", 0.6667, 0.1667, 0.4393], ["Si", 0.8333, 0.5, 0.4393], ["Si", 0.0, 0.8333, 0.4393], ["Si", 0.0, 0.3333, 0.4393], ["C", 1.0, 0.5, 0.4255], ["C", 0.1667, 0.8333, 0.4255], ["C", 0.0, 0.0, 0.4255], ["C", 0.1667, 0.3333, 0.4255], ["C", 0.3333, 0.6667, 0.4255], ["C", 0.3333, 0.1667, 0.4255], ["C", 0.5, 0.5, 0.4255], ["C", 0.6667, 0.8333, 0.4255], ["C", 0.5, 1.0, 0.4255], ["C", 0.6667, 0.3333, 0.4255], ["C", 0.8333, 0.6667, 0.4255], ["C", 0.8333, 0.1667, 0.4255], ["Si", 1.0, 0.5, 0.3836], ["Si", 0.1667, 0.8333, 0.3836], ["Si", 0.0, 0.0, 0.3836], ["Si", 0.1667, 0.3333, 0.3836], ["Si", 0.3333, 0.6667, 0.3836], ["Si", 0.3333, 0.1667, 0.3836], ["Si", 0.5, 0.5, 0.3836], ["Si", 0.6667, 0.8333, 0.3836], ["Si", 0.5, 1.0, 0.3836], ["Si", 0.6667, 0.3333, 0.3836], ["Si", 0.8333, 0.6667, 0.3836], ["Si", 0.8333, 0.1667, 0.3836], ["C", 0.1667, 0.6667, 0.3697], ["C", 0.3333, 0.0, 0.3697], ["C", 0.1667, 0.1667, 0.3697], ["C", 0.3333, 0.5, 0.3697], ["C", 0.5, 0.8333, 0.3697], ["C", 0.5, 0.3333, 0.3697], ["C", 0.6667, 0.6667, 0.3697], ["C", 0.8333, 0.0, 0.3697], ["C", 0.6667, 0.1667, 0.3697], ["C", 0.8333, 0.5, 0.3697], ["C", 0.0, 0.8333, 0.3697], ["C", 0.0, 0.3333, 0.3697], ["H", 0.1667, 0.6667, 0.346], ["H", 0.3333, 0.0, 0.346], ["H", 0.1667, 0.1667, 0.346], ["H", 0.3333, 0.5, 0.346], ["H", 0.5, 0.8333, 0.346], ["H", 0.5, 0.3333, 0.346], ["H", 0.6667, 0.6667, 0.346], ["H", 0.8333, 0.0, 0.346], ["H", 0.6667, 0.1667, 0.346], ["H", 0.8333, 0.5, 0.346], ["H", 0.0, 0.8333, 0.346], ["H", 0.0, 0.3333, 0.346], ["Si", 0.0076, 0.5006, 0.9989], ["Si", 0.1672, 0.8311, 0.9983], ["Si", 0.0026, 0.001, 0.0002], ["Si", 0.1671, 0.3339, 0.9993], ["Si", 0.3358, 0.6706, 0.002], ["Si", 0.3384, 0.1725, 0.9993], ["Si", 0.5008, 0.5025, 0.0032], ["Si", 0.6685, 0.8341, 0.0003], ["Si", 0.5023, 0.9991, 0.0007], ["Si", 0.6649, 0.3323, 0.9982], ["Si", 0.8346, 0.6697, 0.999], ["Si", 0.8359, 0.1697, 0.9997], ["C", 0.1681, 0.6679, 0.0143], ["C", 0.3341, 0.0018, 0.0123], ["C", 0.1705, 0.1685, 0.013], ["C", 0.3318, 0.5007, 0.0147], ["C", 0.5034, 0.8347, 0.0149], ["C", 0.5026, 0.3347, 0.0143], ["C", 0.6697, 0.6691, 0.0147], ["C", 0.8349, 0.0021, 0.0134], ["C", 0.6687, 0.1688, 0.0136], ["C", 0.8356, 0.5002, 0.0111], ["C", 0.0023, 0.8336, 0.0135], ["C", 0.0014, 0.3333, 0.014], ["Si", 0.1664, 0.6668, 0.0558], ["Si", 0.3329, 0.0003, 0.0551], ["Si", 0.1676, 0.167, 0.0554], ["Si", 0.3323, 0.4998, 0.0561], ["Si", 0.5009, 0.8336, 0.0562], ["Si", 0.5006, 0.3329, 0.056], ["Si", 0.6678, 0.6676, 0.0561], ["Si", 0.8334, 0.0004, 0.0555], ["Si", 0.6674, 0.1675, 0.0555], ["Si", 0.8337, 0.4999, 0.0546], ["Si", 0.0005, 0.8331, 0.0553], ["Si", 0.0002, 0.3334, 0.0556], ["C", 0.1667, 0.5, 0.0695], ["C", 0.3333, 0.8333, 0.0695], ["C", 0.1667, 1.0, 0.0695], ["C", 0.3333, 0.3333, 0.0695], ["C", 0.5, 0.6667, 0.0695], ["C", 0.5, 0.1667, 0.0695], ["C", 0.6667, 0.5, 0.0695], ["C", 0.8333, 0.8333, 0.0695], ["C", 0.6667, 1.0, 0.0695], ["C", 0.8333, 0.3333, 0.0695], ["C", 0.0, 0.6667, 0.0695], ["C", 0.0, 0.1667, 0.0695], ["Si", 0.1667, 0.5, 0.1115], ["Si", 0.3333, 0.8333, 0.1115], ["Si", 0.1667, 1.0, 0.1115], ["Si", 0.3333, 0.3333, 0.1115], ["Si", 0.5, 0.6667, 0.1115], ["Si", 0.5, 0.1667, 0.1115], ["Si", 0.6667, 0.5, 0.1115], ["Si", 0.8333, 0.8333, 0.1115], ["Si", 0.6667, 1.0, 0.1115], ["Si", 0.8333, 0.3333, 0.1115], ["Si", 0.0, 0.6667, 0.1115], ["Si", 0.0, 0.1667, 0.1115], ["C", 0.1667, 0.6667, 0.1254], ["C", 0.3333, 0.0, 0.1254], ["C", 0.1667, 0.1667, 0.1254], ["C", 0.3333, 0.5, 0.1254], ["C", 0.5, 0.8333, 0.1254], ["C", 0.5, 0.3333, 0.1254], ["C", 0.6667, 0.6667, 0.1254], ["C", 0.8333, 0.0, 0.1254], ["C", 0.6667, 0.1667, 0.1254], ["C", 0.8333, 0.5, 0.1254], ["C", 0.0, 0.8333, 0.1254], ["C", 0.0, 0.3333, 0.1254], ["Si", 0.1667, 0.6667, 0.1672], ["Si", 0.3333, 0.0, 0.1672], ["Si", 0.1667, 0.1667, 0.1672], ["Si", 0.3333, 0.5, 0.1672], ["Si", 0.5, 0.8333, 0.1672], ["Si", 0.5, 0.3333, 0.1672], ["Si", 0.6667, 0.6667, 0.1672], ["Si", 0.8333, 0.0, 0.1672], ["Si", 0.6667, 0.1667, 0.1672], ["Si", 0.8333, 0.5, 0.1672], ["Si", 0.0, 0.8333, 0.1672], ["Si", 0.0, 0.3333, 0.1672], ["C", 1.0, 0.5, 0.181], ["C", 0.1667, 0.8333, 0.181], ["C", 0.0, 0.0, 0.181], ["C", 0.1667, 0.3333, 0.181], ["C", 0.3333, 0.6667, 0.181], ["C", 0.3333, 0.1667, 0.181], ["C", 0.5, 0.5, 0.181], ["C", 0.6667, 0.8333, 0.181], ["C", 0.5, 1.0, 0.181], ["C", 0.6667, 0.3333, 0.181], ["C", 0.8333, 0.6667, 0.181], ["C", 0.8333, 0.1667, 0.181], ["Si", 1.0, 0.5, 0.2229], ["Si", 0.1667, 0.8333, 0.2229], ["Si", 0.0, 0.0, 0.2229], ["Si", 0.1667, 0.3333, 0.2229], ["Si", 0.3333, 0.6667, 0.2229], ["Si", 0.3333, 0.1667, 0.2229], ["Si", 0.5, 0.5, 0.2229], ["Si", 0.6667, 0.8333, 0.2229], ["Si", 0.5, 1.0, 0.2229], ["Si", 0.6667, 0.3333, 0.2229], ["Si", 0.8333, 0.6667, 0.2229], ["Si", 0.8333, 0.1667, 0.2229], ["C", 0.1667, 0.6667, 0.2369], ["C", 0.3333, 0.0, 0.2369], ["C", 0.1667, 0.1667, 0.2369], ["C", 0.3333, 0.5, 0.2369], ["C", 0.5, 0.8333, 0.2369], ["C", 0.5, 0.3333, 0.2369], ["C", 0.6667, 0.6667, 0.2369], ["C", 0.8333, 0.0, 0.2369], ["C", 0.6667, 0.1667, 0.2369], ["C", 0.8333, 0.5, 0.2369], ["C", 0.0, 0.8333, 0.2369], ["C", 0.0, 0.3333, 0.2369], ["H", 0.1667, 0.6667, 0.2606], ["H", 0.3333, 0.0, 0.2606], ["H", 0.1667, 0.1667, 0.2606], ["H", 0.3333, 0.5, 0.2606], ["H", 0.5, 0.8333, 0.2606], ["H", 0.5, 0.3333, 0.2606], ["H", 0.6667, 0.6667, 0.2606], ["H", 0.8333, 0.0, 0.2606], ["H", 0.6667, 0.1667, 0.2606], ["H", 0.8333, 0.5, 0.2606], ["H", 0.0, 0.8333, 0.2606], ["H", 0.0, 0.3333, 0.2606], ["O", 0.9946, 0.1277, 0.7928], ["N", 0.0821, 0.3429, 0.8803], ["P", 0.333, 0.0316, 0.8266], ["Zr", 0.5509, 0.6837, 0.7693], ["O", 0.2446, 0.8928, 0.7282], ["Zr", 0.0522, 0.7855, 0.8701], ["O", 0.6527, 0.7602, 0.9077], ["O", 0.8341, 0.5334, 0.7987], ["O", 0.3678, 0.3416, 0.7098], ["O", 0.4651, 0.1203, 0.693], ["O", 0.9729, 0.5095, 0.6983], ["Zr", 0.6849, 0.4173, 0.7641], ["N", 0.8021, 0.7839, 0.7899], ["O", 0.8275, 0.2073, 0.6445], ["O", 0.436, 0.7918, 0.7784], ["O", 0.1576, 0.3289, 0.9634], ["O", 0.0191, 0.9943, 0.6424], ["O", 0.1976, 0.4358, 0.7064], ["O", 0.5122, 0.9947, 0.965], ["Zr", 0.4908, 0.3068, 0.8759], ["O", 0.1907, 0.9531, 0.8432], ["N", 0.6379, 0.3097, 0.9596], ["O", 0.2628, 0.2638, 0.88], ["O", 0.0197, 0.3703, 0.7775], ["O", 0.9508, 0.8044, 0.9041], ["P", 0.932, 0.8744, 0.6656], ["O", 0.2534, 0.5542, 0.8371], ["Zr", 0.2775, 0.8422, 0.7679], ["Zr", 0.9087, 0.3952, 0.8744], ["Zr", 0.1889, 0.6842, 0.9314], ["O", 0.9956, 0.9958, 0.9643], ["O", 0.8568, 0.7801, 0.8452], ["O", 0.0318, 0.8474, 0.6853], ["P", 0.2797, 0.3935, 0.7287], ["O", 0.6149, 0.6699, 0.6899], ["O", 0.98, 0.5891, 0.8509], ["O", 0.4885, 0.1708, 0.9163], ["Zr", 0.8113, 0.3635, 0.6715], ["Zr", 0.404, 0.755, 0.8249], ["O", 0.7482, 0.9513, 0.867], ["O", 0.2095, 0.7976, 0.8952], ["O", 0.0877, 0.6541, 0.76], ["Zr", 0.3162, 0.4937, 0.8734], ["O", 0.8582, 0.9414, 0.6836], ["P", 0.6208, 0.8582, 0.8864], ["P", 0.4962, 0.2797, 0.9415], ["O", 0.392, 0.5388, 0.7438], ["N", 0.3055, 0.5683, 0.9135], ["Zr", 0.165, 0.5275, 0.6705], ["O", 0.5518, 0.9746, 0.7244], ["Zr", 0.6764, 0.1745, 0.8268], ["Zr", 0.6512, 0.126, 0.9351], ["O", 0.6737, 0.4098, 0.6946], ["O", 0.3174, 0.663, 0.6419], ["Zr", 0.8614, 0.8484, 0.9367], ["Zr", 0.4887, 0.3403, 0.6746], ["P", 0.8439, 0.7848, 0.7554], ["O", 0.9991, 0.8758, 0.7453], ["Zr", 0.7093, 0.6174, 0.8219], ["N", 0.1796, 0.2779, 0.7522], ["P", 0.03, 0.2353, 0.7669], ["O", 0.3478, 0.6842, 0.9654], ["O", 0.666, 0.824, 0.9634], ["O", 0.8115, 0.6276, 0.7433], ["O", 0.018, 0.5177, 0.9099], ["O", 0.831, 0.6872, 0.9628], ["O", 0.4705, 0.9783, 0.6432], ["O", 0.9038, 0.1518, 0.7433], ["O", 0.5001, 0.396, 0.9199], ["O", 0.416, 0.1895, 0.8368], ["O", 0.4419, 0.9755, 0.8343], ["P", 0.0889, 0.1947, 0.8811], ["O", 0.0292, 0.0947, 0.8544], ["O", 0.3576, 0.2003, 0.9615], ["O", 0.0339, 0.4985, 0.963], ["O", 0.6457, 0.2597, 0.7938], ["O", 0.6271, 0.7995, 0.6416], ["O", 0.2056, 0.7323, 0.8099], ["O", 0.167, 0.8122, 0.9625], ["O", 0.1638, 0.3653, 0.6438], ["O", 0.3105, 0.0191, 0.7931], ["O", 0.2228, 0.7261, 0.6898], ["O", 0.3489, 0.176, 0.6446], ["O", 0.5743, 0.4961, 0.7813], ["O", 0.5466, 0.6819, 0.815], ["Zr", 0.0213, 0.5287, 0.8055], ["Zr", 0.8643, 0.9708, 0.8237], ["N", 0.8137, 0.7215, 0.6472], ["O", 0.9923, 0.5034, 0.6423], ["O", 0.1685, 0.844, 0.6395], ["O", 0.4851, 0.7522, 0.868], ["O", 0.7066, 0.0113, 0.8139], ["Zr", 0.4815, 0.6387, 0.9403], ["P", 0.6355, 0.6708, 0.6577], ["P", 0.5778, 0.1264, 0.7155], ["O", 0.7297, 0.1841, 0.7005], ["O", 0.6537, 0.3392, 0.6416], ["O", 0.5821, 0.2205, 0.7408], ["O", 0.6775, 0.3059, 0.8649], ["N", 0.7248, 0.8226, 0.7409], ["N", 0.5251, 0.5149, 0.6434], ["Zr", 0.0451, 0.7099, 0.7196], ["O", 0.8365, 0.1803, 0.9625], ["O", 0.8929, 0.3251, 0.831], ["O", 0.0221, 0.1254, 0.911], ["Zr", 0.0264, 0.3348, 0.9321], ["Zr", 0.7652, 0.9962, 0.7169], ["Zr", 0.3078, 0.9202, 0.6718], ["O", 0.5801, 0.9481, 0.9066], ["O", 0.4944, 0.5048, 0.9675], ["O", 0.5276, 0.4905, 0.8592], ["O", 0.8245, 0.2445, 0.9085]]}, "structure_after_r2scan": {"lattice_angstrom": [[9.228, 5.328, 0.0], [-9.228, 5.328, 0.0], [0.0, 0.0, 45.181]], "sites_fractional": [["Si", 0.9969, 0.4992, 0.6062], ["Si", 0.1694, 0.8353, 0.6042], ["Si", 0.0035, 0.9988, 0.607], ["Si", 0.1657, 0.3376, 0.6077], ["Si", 0.331, 0.6679, 0.6066], ["Si", 0.3352, 0.1674, 0.607], ["Si", 0.5004, 0.4999, 0.6063], ["Si", 0.6598, 0.8313, 0.6043], ["Si", 0.5007, 0.9998, 0.6051], ["Si", 0.6631, 0.3321, 0.6053], ["Si", 0.8299, 0.6733, 0.6071], ["Si", 0.8329, 0.1721, 0.6082], ["C", 0.1642, 0.6654, 0.5922], ["C", 0.3347, 0.0027, 0.5916], ["C", 0.1664, 0.1682, 0.5943], ["C", 0.3342, 0.5018, 0.5933], ["C", 0.4967, 0.8325, 0.5913], ["C", 0.4984, 0.334, 0.5921], ["C", 0.665, 0.6672, 0.5915], ["C", 0.8336, 0.0008, 0.5952], ["C", 0.6667, 0.1675, 0.5921], ["C", 0.831, 0.5039, 0.5939], ["C", 0.9993, 0.8328, 0.5925], ["C", 0.9991, 0.3341, 0.5924], ["Si", 0.1663, 0.6658, 0.5506], ["Si", 0.334, 0.001, 0.5505], ["Si", 0.1665, 0.167, 0.5515], ["Si", 0.3335, 0.5004, 0.5512], ["Si", 0.4988, 0.8326, 0.5502], ["Si", 0.4993, 0.3332, 0.5507], ["Si", 0.6663, 0.6661, 0.5503], ["Si", 0.8338, 0.0008, 0.5516], ["Si", 0.6668, 0.1668, 0.5508], ["Si", 0.833, 0.5013, 0.5512], ["Si", 0.9993, 0.8326, 0.5506], ["Si", 0.9998, 0.3333, 0.5511], ["C", 0.1667, 0.5, 0.537], ["C", 0.3333, 0.8333, 0.537], ["C", 0.1667, 1.0, 0.537], ["C", 0.3333, 0.3333, 0.537], ["C", 0.5, 0.6667, 0.537], ["C", 0.5, 0.1667, 0.537], ["C", 0.6667, 0.5, 0.537], ["C", 0.8333, 0.8333, 0.537], ["C", 0.6667, 1.0, 0.537], ["C", 0.8333, 0.3333, 0.537], ["C", 0.0, 0.6667, 0.537], ["C", 0.0, 0.1667, 0.537], ["Si", 0.1667, 0.5, 0.4951], ["Si", 0.3333, 0.8333, 0.4951], ["Si", 0.1667, 1.0, 0.4951], ["Si", 0.3333, 0.3333, 0.4951], ["Si", 0.5, 0.6667, 0.4951], ["Si", 0.5, 0.1667, 0.4951], ["Si", 0.6667, 0.5, 0.4951], ["Si", 0.8333, 0.8333, 0.4951], ["Si", 0.6667, 1.0, 0.4951], ["Si", 0.8333, 0.3333, 0.4951], ["Si", 0.0, 0.6667, 0.4951], ["Si", 0.0, 0.1667, 0.4951], ["C", 0.1667, 0.6667, 0.4811], ["C", 0.3333, 0.0, 0.4811], ["C", 0.1667, 0.1667, 0.4811], ["C", 0.3333, 0.5, 0.4811], ["C", 0.5, 0.8333, 0.4811], ["C", 0.5, 0.3333, 0.4811], ["C", 0.6667, 0.6667, 0.4811], ["C", 0.8333, 0.0, 0.4811], ["C", 0.6667, 0.1667, 0.4811], ["C", 0.8333, 0.5, 0.4811], ["C", 0.0, 0.8333, 0.4811], ["C", 0.0, 0.3333, 0.4811], ["Si", 0.1667, 0.6667, 0.4393], ["Si", 0.3333, 0.0, 0.4393], ["Si", 0.1667, 0.1667, 0.4393], ["Si", 0.3333, 0.5, 0.4393], ["Si", 0.5, 0.8333, 0.4393], ["Si", 0.5, 0.3333, 0.4393], ["Si", 0.6667, 0.6667, 0.4393], ["Si", 0.8333, 0.0, 0.4393], ["Si", 0.6667, 0.1667, 0.4393], ["Si", 0.8333, 0.5, 0.4393], ["Si", 0.0, 0.8333, 0.4393], ["Si", 0.0, 0.3333, 0.4393], ["C", 1.0, 0.5, 0.4255], ["C", 0.1667, 0.8333, 0.4255], ["C", 0.0, 0.0, 0.4255], ["C", 0.1667, 0.3333, 0.4255], ["C", 0.3333, 0.6667, 0.4255], ["C", 0.3333, 0.1667, 0.4255], ["C", 0.5, 0.5, 0.4255], ["C", 0.6667, 0.8333, 0.4255], ["C", 0.5, 1.0, 0.4255], ["C", 0.6667, 0.3333, 0.4255], ["C", 0.8333, 0.6667, 0.4255], ["C", 0.8333, 0.1667, 0.4255], ["Si", 1.0, 0.5, 0.3836], ["Si", 0.1667, 0.8333, 0.3836], ["Si", 0.0, 0.0, 0.3836], ["Si", 0.1667, 0.3333, 0.3836], ["Si", 0.3333, 0.6667, 0.3836], ["Si", 0.3333, 0.1667, 0.3836], ["Si", 0.5, 0.5, 0.3836], ["Si", 0.6667, 0.8333, 0.3836], ["Si", 0.5, 1.0, 0.3836], ["Si", 0.6667, 0.3333, 0.3836], ["Si", 0.8333, 0.6667, 0.3836], ["Si", 0.8333, 0.1667, 0.3836], ["C", 0.1667, 0.6667, 0.3697], ["C", 0.3333, 0.0, 0.3697], ["C", 0.1667, 0.1667, 0.3697], ["C", 0.3333, 0.5, 0.3697], ["C", 0.5, 0.8333, 0.3697], ["C", 0.5, 0.3333, 0.3697], ["C", 0.6667, 0.6667, 0.3697], ["C", 0.8333, 0.0, 0.3697], ["C", 0.6667, 0.1667, 0.3697], ["C", 0.8333, 0.5, 0.3697], ["C", 0.0, 0.8333, 0.3697], ["C", 0.0, 0.3333, 0.3697], ["H", 0.1667, 0.6667, 0.346], ["H", 0.3333, 0.0, 0.346], ["H", 0.1667, 0.1667, 0.346], ["H", 0.3333, 0.5, 0.346], ["H", 0.5, 0.8333, 0.346], ["H", 0.5, 0.3333, 0.346], ["H", 0.6667, 0.6667, 0.346], ["H", 0.8333, 0.0, 0.346], ["H", 0.6667, 0.1667, 0.346], ["H", 0.8333, 0.5, 0.346], ["H", 0.0, 0.8333, 0.346], ["H", 0.0, 0.3333, 0.346], ["Si", 0.0048, 0.4987, 0.9998], ["Si", 0.1652, 0.8284, 0.9982], ["Si", 0.0007, 0.9978, 1.0], ["Si", 0.1655, 0.3302, 0.0003], ["Si", 0.3347, 0.6699, 0.0023], ["Si", 0.3354, 0.1695, 0.9995], ["Si", 0.5004, 0.5037, 0.0016], ["Si", 0.6699, 0.8345, 0.0009], ["Si", 0.4994, 0.9961, 0.0022], ["Si", 0.6616, 0.33, 0.9979], ["Si", 0.833, 0.6673, 0.9995], ["Si", 0.8334, 0.1674, 0.0017], ["C", 0.1666, 0.6662, 0.0145], ["C", 0.3316, 0.9998, 0.0126], ["C", 0.1685, 0.1652, 0.0134], ["C", 0.3313, 0.4995, 0.0142], ["C", 0.5026, 0.8326, 0.0155], ["C", 0.5003, 0.335, 0.0135], ["C", 0.6681, 0.6673, 0.0148], ["C", 0.8354, 0.0014, 0.0141], ["C", 0.6658, 0.1674, 0.0142], ["C", 0.8331, 0.4973, 0.0113], ["C", 0.0013, 0.8317, 0.0136], ["C", 0.0006, 0.3324, 0.0146], ["Si", 0.1662, 0.6665, 0.0559], ["Si", 0.332, 0.9998, 0.0552], ["Si", 0.1671, 0.1661, 0.0555], ["Si", 0.3326, 0.4997, 0.0559], ["Si", 0.5008, 0.833, 0.0565], ["Si", 0.5003, 0.3335, 0.0555], ["Si", 0.6671, 0.667, 0.056], ["Si", 0.8336, 1.0, 0.0558], ["Si", 0.6667, 0.1674, 0.0558], ["Si", 0.833, 0.4991, 0.0547], ["Si", 0.0004, 0.8329, 0.0553], ["Si", 0.0002, 0.3334, 0.056], ["C", 0.1667, 0.5, 0.0695], ["C", 0.3333, 0.8333, 0.0695], ["C", 0.1667, 1.0, 0.0695], ["C", 0.3333, 0.3333, 0.0695], ["C", 0.5, 0.6667, 0.0695], ["C", 0.5, 0.1667, 0.0695], ["C", 0.6667, 0.5, 0.0695], ["C", 0.8333, 0.8333, 0.0695], ["C", 0.6667, 1.0, 0.0695], ["C", 0.8333, 0.3333, 0.0695], ["C", 0.0, 0.6667, 0.0695], ["C", 0.0, 0.1667, 0.0695], ["Si", 0.1667, 0.5, 0.1115], ["Si", 0.3333, 0.8333, 0.1115], ["Si", 0.1667, 1.0, 0.1115], ["Si", 0.3333, 0.3333, 0.1115], ["Si", 0.5, 0.6667, 0.1115], ["Si", 0.5, 0.1667, 0.1115], ["Si", 0.6667, 0.5, 0.1115], ["Si", 0.8333, 0.8333, 0.1115], ["Si", 0.6667, 1.0, 0.1115], ["Si", 0.8333, 0.3333, 0.1115], ["Si", 0.0, 0.6667, 0.1115], ["Si", 0.0, 0.1667, 0.1115], ["C", 0.1667, 0.6667, 0.1254], ["C", 0.3333, 0.0, 0.1254], ["C", 0.1667, 0.1667, 0.1254], ["C", 0.3333, 0.5, 0.1254], ["C", 0.5, 0.8333, 0.1254], ["C", 0.5, 0.3333, 0.1254], ["C", 0.6667, 0.6667, 0.1254], ["C", 0.8333, 0.0, 0.1254], ["C", 0.6667, 0.1667, 0.1254], ["C", 0.8333, 0.5, 0.1254], ["C", 0.0, 0.8333, 0.1254], ["C", 0.0, 0.3333, 0.1254], ["Si", 0.1667, 0.6667, 0.1672], ["Si", 0.3333, 0.0, 0.1672], ["Si", 0.1667, 0.1667, 0.1672], ["Si", 0.3333, 0.5, 0.1672], ["Si", 0.5, 0.8333, 0.1672], ["Si", 0.5, 0.3333, 0.1672], ["Si", 0.6667, 0.6667, 0.1672], ["Si", 0.8333, 0.0, 0.1672], ["Si", 0.6667, 0.1667, 0.1672], ["Si", 0.8333, 0.5, 0.1672], ["Si", 0.0, 0.8333, 0.1672], ["Si", 0.0, 0.3333, 0.1672], ["C", 1.0, 0.5, 0.181], ["C", 0.1667, 0.8333, 0.181], ["C", 0.0, 0.0, 0.181], ["C", 0.1667, 0.3333, 0.181], ["C", 0.3333, 0.6667, 0.181], ["C", 0.3333, 0.1667, 0.181], ["C", 0.5, 0.5, 0.181], ["C", 0.6667, 0.8333, 0.181], ["C", 0.5, 1.0, 0.181], ["C", 0.6667, 0.3333, 0.181], ["C", 0.8333, 0.6667, 0.181], ["C", 0.8333, 0.1667, 0.181], ["Si", 1.0, 0.5, 0.2229], ["Si", 0.1667, 0.8333, 0.2229], ["Si", 0.0, 0.0, 0.2229], ["Si", 0.1667, 0.3333, 0.2229], ["Si", 0.3333, 0.6667, 0.2229], ["Si", 0.3333, 0.1667, 0.2229], ["Si", 0.5, 0.5, 0.2229], ["Si", 0.6667, 0.8333, 0.2229], ["Si", 0.5, 1.0, 0.2229], ["Si", 0.6667, 0.3333, 0.2229], ["Si", 0.8333, 0.6667, 0.2229], ["Si", 0.8333, 0.1667, 0.2229], ["C", 0.1667, 0.6667, 0.2369], ["C", 0.3333, 0.0, 0.2369], ["C", 0.1667, 0.1667, 0.2369], ["C", 0.3333, 0.5, 0.2369], ["C", 0.5, 0.8333, 0.2369], ["C", 0.5, 0.3333, 0.2369], ["C", 0.6667, 0.6667, 0.2369], ["C", 0.8333, 0.0, 0.2369], ["C", 0.6667, 0.1667, 0.2369], ["C", 0.8333, 0.5, 0.2369], ["C", 0.0, 0.8333, 0.2369], ["C", 0.0, 0.3333, 0.2369], ["H", 0.1667, 0.6667, 0.2606], ["H", 0.3333, 0.0, 0.2606], ["H", 0.1667, 0.1667, 0.2606], ["H", 0.3333, 0.5, 0.2606], ["H", 0.5, 0.8333, 0.2606], ["H", 0.5, 0.3333, 0.2606], ["H", 0.6667, 0.6667, 0.2606], ["H", 0.8333, 0.0, 0.2606], ["H", 0.6667, 0.1667, 0.2606], ["H", 0.8333, 0.5, 0.2606], ["H", 0.0, 0.8333, 0.2606], ["H", 0.0, 0.3333, 0.2606], ["O", 0.9977, 0.0641, 0.7872], ["N", 0.0775, 0.2794, 0.8888], ["P", 0.3238, 0.9654, 0.8276], ["Zr", 0.5414, 0.6107, 0.774], ["O", 0.2359, 0.8314, 0.7361], ["Zr", 0.0346, 0.724, 0.8721], ["O", 0.6874, 0.7778, 0.9077], ["O", 0.8225, 0.4634, 0.7996], ["O", 0.3653, 0.3127, 0.7079], ["O", 0.443, 0.0647, 0.6931], ["O", 0.9702, 0.4643, 0.6985], ["Zr", 0.6687, 0.3441, 0.767], ["N", 0.8099, 0.7212, 0.7914], ["O", 0.8304, 0.1924, 0.6435], ["O", 0.4333, 0.7225, 0.7827], ["O", 0.1517, 0.3174, 0.9645], ["O", 0.024, 0.9779, 0.6435], ["O", 0.2163, 0.4294, 0.7061], ["O", 0.5038, 0.9859, 0.9667], ["Zr", 0.4867, 0.2424, 0.8742], ["O", 0.1789, 0.8851, 0.8433], ["N", 0.6296, 0.3016, 0.9592], ["O", 0.2536, 0.1941, 0.8811], ["O", 0.9927, 0.2944, 0.7754], ["O", 0.9472, 0.7304, 0.9091], ["P", 0.9394, 0.8543, 0.6666], ["O", 0.2798, 0.4941, 0.8471], ["Zr", 0.2673, 0.7616, 0.7727], ["Zr", 0.9037, 0.3393, 0.8747], ["Zr", 0.1809, 0.6685, 0.9322], ["O", 0.9956, 0.9898, 0.9642], ["O", 0.858, 0.7417, 0.8476], ["O", 0.0219, 0.8009, 0.6846], ["P", 0.2695, 0.3523, 0.7272], ["O", 0.6169, 0.6943, 0.6888], ["O", 0.9416, 0.5261, 0.8519], ["O", 0.4796, 0.147, 0.9179], ["Zr", 0.8025, 0.3281, 0.6722], ["Zr", 0.4058, 0.6853, 0.8302], ["O", 0.7412, 0.9872, 0.8699], ["O", 0.213, 0.7673, 0.8944], ["O", 0.072, 0.5854, 0.7619], ["Zr", 0.3078, 0.4259, 0.8852], ["O", 0.8753, 0.9237, 0.6866], ["P", 0.6317, 0.8642, 0.8886], ["P", 0.4859, 0.2656, 0.9409], ["O", 0.3743, 0.4722, 0.7491], ["N", 0.3048, 0.554, 0.9164], ["Zr", 0.1553, 0.5021, 0.6712], ["O", 0.5335, 0.9153, 0.7195], ["Zr", 0.6812, 0.099, 0.8287], ["Zr", 0.6425, 0.1098, 0.9373], ["O", 0.6603, 0.3647, 0.6959], ["O", 0.3182, 0.674, 0.6432], ["Zr", 0.8812, 0.8362, 0.9347], ["Zr", 0.4869, 0.3196, 0.6729], ["P", 0.8313, 0.7131, 0.7566], ["O", 0.9809, 0.8112, 0.7437], ["Zr", 0.7203, 0.5594, 0.8261], ["N", 0.1483, 0.2174, 0.7436], ["P", 0.0052, 0.1656, 0.7617], ["O", 0.3464, 0.6881, 0.9658], ["O", 0.6721, 0.8319, 0.9644], ["O", 0.8005, 0.5575, 0.7455], ["O", 0.0174, 0.4857, 0.9082], ["O", 0.8276, 0.6783, 0.9639], ["O", 0.4981, 0.9822, 0.6407], ["O", 0.8666, 0.0725, 0.7424], ["O", 0.4774, 0.3669, 0.9171], ["O", 0.3999, 0.1249, 0.8365], ["O", 0.4359, 0.9136, 0.835], ["P", 0.0818, 0.1302, 0.8811], ["O", 0.0266, 0.0648, 0.8505], ["O", 0.3499, 0.1928, 0.9616], ["O", 0.0278, 0.494, 0.9635], ["O", 0.6459, 0.1885, 0.796], ["O", 0.6272, 0.798, 0.6404], ["O", 0.1948, 0.6385, 0.8135], ["O", 0.1628, 0.8055, 0.9624], ["O", 0.1687, 0.3588, 0.6432], ["O", 0.2967, 0.9445, 0.7943], ["O", 0.2144, 0.6928, 0.692], ["O", 0.3516, 0.1759, 0.6429], ["O", 0.5668, 0.4291, 0.7855], ["O", 0.5533, 0.6216, 0.8192], ["Zr", 0.004, 0.4547, 0.8036], ["Zr", 0.8819, 0.9186, 0.819], ["N", 0.8096, 0.7131, 0.6471], ["O", 0.9889, 0.4914, 0.6427], ["O", 0.1835, 0.8446, 0.64], ["O", 0.5107, 0.7452, 0.87], ["O", 0.7149, 0.9424, 0.8127], ["Zr", 0.493, 0.6642, 0.9408], ["P", 0.6376, 0.6728, 0.6568], ["P", 0.5629, 0.0728, 0.7138], ["O", 0.7121, 0.1389, 0.6984], ["O", 0.6568, 0.3303, 0.6415], ["O", 0.5676, 0.1552, 0.7413], ["O", 0.6678, 0.2274, 0.8653], ["N", 0.7051, 0.7438, 0.7437], ["N", 0.5267, 0.5125, 0.6451], ["Zr", 0.0463, 0.6719, 0.7215], ["O", 0.8312, 0.1781, 0.9649], ["O", 0.899, 0.2676, 0.8324], ["O", 0.0063, 0.019, 0.9053], ["Zr", 0.013, 0.3231, 0.9362], ["Zr", 0.7265, 0.9015, 0.7167], ["Zr", 0.3315, 0.8701, 0.6674], ["O", 0.5609, 0.9133, 0.9126], ["O", 0.4975, 0.5173, 0.9655], ["O", 0.5622, 0.4339, 0.8586], ["O", 0.8197, 0.2149, 0.9116]]}, "definitions": "The barrier for holes is the channel's valence edge less the insulator's, and that for electrons is the insulator's conduction edge less the channel's. By our own rule, the glass's valence edge passes over one filled level for every 20 anions, which in oxides usually puts it 0.2 to 0.7 eV under the highest, and with nitrogen can put it further. Its conduction edge passes over up to as many empty levels that are spread over fewer than ten atoms.", "run_times": ["r²SCAN and HSE06 on the channel's crystal (8 atoms): 8 s on 16 vCPUs (Intel Xeon).", "melt, quench and vibrations of the glass with PET-MAD, 6 runs (101 atoms): 895 to 1,616 s each on 4 vCPUs (AMD EPYC, Intel Xeon).", "r²SCAN relaxation of the glass in the DFT code, 6 runs (101 atoms): 253 to 1,035 s each on 16 vCPUs (Intel Xeon).", "levels of the glass in the DFT code, once with HSE06 and twice with dielectric-dependent PBE0, 6 runs (101 atoms): 325 to 473 s each on 16 vCPUs (Intel Xeon).", "melt and quench of the insulator on the channel with PET-MAD, 10 runs (280 atoms): 1,413 to 1,715 s each on 16 vCPUs (AMD EPYC).", "r²SCAN relaxation of the stack in the DFT code, 10 runs (376 atoms): 266 to 658 s each on 16 vCPUs (Intel Xeon)."]}